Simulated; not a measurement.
{"formula": "Na5Hf2F13", "space_group": "C2/m", "property": "Seebeck coefficient against doping and temperature", "of": {"carriers": "holes"}, "method": {"name": "Boltzmann equation at a constant relaxation time, on r²SCAN's bands with spin–orbit coupling", "program": "The DFT code and BoltzTraP2 26.3.1", "known_error": "In our only tests with gaps over 1 eV in r²SCAN, on three oxides and TiCoSb, whose gaps reach 2.2 eV, it fell short of all 14 measured coefficients, typically by a third. Our checks add no k-points between the lines that a note describes, so a value can occasionally be off by several times what they show, above all where many bands cross near an edge, as in a supercell."}, "notes": ["Each mass is that of one parabolic band with as many holes and the same conductivity or Seebeck coefficient.", "While one sign of carrier conducts, the coefficient depends on how the relaxation time changes with energy, and not on its length. The second set of values has scattering in proportion to the density of states, which in doped crystals missed measurements by more, nearly always falling short, and sometimes had the wrong sign.", "Doping only moves the Fermi level in the static crystal's bands, which is crude at 10²¹ per cm³. Phonon drag and polarons are left out, and whether the crystal can be so doped or so heated isn't calculated.", "The remaining notes are on the crystal's structure and ground state.", "The gap of a halide in r²SCAN is typically 25 to 35% too narrow, by our tests."], "caution": "Some of these results are doubtful; see the notes after them.", "structure": {"cell": {"a": 11.526, "b": 5.476, "c": 8.376, "beta": 97.25}, "sites": [["Na", "2a", 0, 0, 0], ["Na", "4i", 0.164, 0, 0.4278], ["Na", "4i", 0.2777, 0, 0.8456], ["Hf", "4i", 0.4268, 0, 0.2558], ["F", "2d", 0, 0.5, 0.5], ["F", "8j", 0.0619, 0.2618, 0.2498], ["F", "8j", 0.1337, 0.2741, 0.9303], ["F", "8j", 0.1814, 0.2624, 0.6429]], "relaxed_in": "r²SCAN", "starting_structure": "a measured one from the Crystallography Open Database"}, "values": {"net_doping_per_cm3": [1e+18, 1e+19, 1e+20, 1e+21], "seebeck_coefficient_microvolt_per_K": {"300 K": [790, 592, 393, 192], "600 K": [826, 628, 429, 229], "900 K": [854, 656, 457, 258]}, "seebeck_coefficient_with_scattering_by_density_of_states_microvolt_per_K": {"300 K": [803, 604, 406, 206], "600 K": [827, 628, 430, 227], "900 K": [843, 645, 446, 245]}, "seebeck_coefficient_by_axis_microvolt_per_K": {"best conducting": {"300 K": [793, 594, 396, 194], "600 K": [824, 626, 427, 226], "900 K": [848, 649, 450, 250]}, "second": {"300 K": [768, 570, 371, 169], "600 K": [856, 657, 460, 268], "900 K": [934, 735, 537, 344]}, "third": {"300 K": [744, 545, 346, 145], "600 K": [861, 663, 466, 276], "900 K": [924, 725, 527, 332]}}, "conductivity_over_relaxation_time_1e18_per_ohm_m_s": {"300 K": [0.0045, 0.045, 0.44, 4.3], "600 K": [0.0035, 0.035, 0.35, 3.3], "900 K": [0.0026, 0.026, 0.26, 2.5]}, "conductivity_over_relaxation_time_by_axis_1e18_per_ohm_m_s": {"best conducting": {"300 K": [0.013, 0.13, 1.2, 12], "600 K": [0.0098, 0.098, 0.98, 9.4], "900 K": [0.0073, 0.073, 0.73, 7.0]}, "second": {"300 K": [0.00052, 0.0052, 0.052, 0.47], "600 K": [0.0004, 0.004, 0.04, 0.38], "900 K": [0.00039, 0.0039, 0.039, 0.39]}, "third": {"300 K": [0.00034, 0.0034, 0.033, 0.28], "600 K": [0.00024, 0.0024, 0.024, 0.22], "900 K": [0.00024, 0.0024, 0.024, 0.23]}}, "fermi_level_below_the_valence_band_top_eV": {"300 K": [-0.19, -0.13, -0.07, 0.0], "600 K": [-0.42, -0.3, -0.18, -0.05], "900 K": [-0.66, -0.48, -0.3, -0.12]}, "conductivity_mass_in_electron_masses": {"300 K": [6.3, 6.3, 6.3, 6.6], "600 K": [8.1, 8.1, 8.1, 8.5], "900 K": [11, 11, 11, 11]}, "seebeck_mass_in_electron_masses": {"300 K": [10, 10, 9.9, 8.9], "600 K": [6.6, 6.6, 6.5, 6.1], "900 K": [5.4, 5.4, 5.4, 5.2]}, "highest_power_factor_over_relaxation_time_1e10_W_per_m_K2_s": {"300 K": 16, "600 K": 17, "900 K": 17}, "doping_at_that_power_factor_per_cm3": {"300 K": 1e+21, "600 K": 1e+21, "900 K": 1e+21}, "seebeck_coefficient_at_that_power_factor_microvolt_per_K": {"300 K": 192, "600 K": 229, "900 K": 258}, "gap_of_these_bands_eV": 7.59}, "ground_state": {"method": "r²SCAN", "program": "dft", "energy_above_hull_meV_per_atom": 0, "magnetic_order": "none"}, "notes_on_the_results": {"notes": ["The holes are so heavy that they may hop rather than move in bands, which the calculation assumes.", "The bands have a gap of 7.59 eV, against a gap of 7.59 eV without spin–orbit coupling.", "Within 0.3 eV of their top, the valence bands have maxima at the zone-boundary point k = (1, 0, −0.5) (one valley, shared by 2 bands), at Γ (one valley, 0.14 eV lower), at the zone-boundary point k = (1, 0, −0.5) (one valley, 0.22 eV lower) and at the zone-boundary point k = (1, 0, −0.5) (one valley, 0.25 eV lower). Here k is in the reciprocal axes of the conventional cell. Valleys with a barrier of under 15 meV between them count as one. Where two bands cross, the interpolation can make the crossing look like a valley.", "The sums count the calculated bands' states within 1.2 eV of the band edges, with BoltzTraP2's limit on the Fermi function's argument (fd._FD_XMAX) set to 60. For the second set, our script finds the mean squared velocity at each energy in bins of 0.005 meV, on up to eight randomly shifted k-meshes.", "BoltzTraP2 interpolated the bands from 351 k-points that symmetry leaves distinct, and misses further points near the edges by about 1 meV. The crystal's lattice planes lie up to 8.3 Å apart, so each k-point near a band edge was put on a line of 12 across the zone, at right angles to those planes. As a check, the sums were repeated with lines of half as many, and with a Fourier series that is smoother from one line to the next, each time with other random shifts. That changes the given tables of Seebeck coefficients and conductivities by 3% or less, with a coefficient's size taken as at least 86 μV/K and at most 500.", "The values without an axis are for grains of all orientations side by side. In so low a symmetry the axes are the conductivity's principal ones, which are found anew at each doping and temperature. It can conduct under 5% as well along the second and along the third as it does at best, so the coefficient there is of little use.", "The highest power factor is sought among the dopings of 10¹⁷ to 10²¹ per cm³ that give the coefficient the carriers' own sign, and leave the Fermi level within 0.5 eV of the gap. At 300, 600 and 900 K it is still rising at one of those limits."]}, "run_times": {"this_property": ["r²SCAN+SOC single point with band energies, 2 runs (20 atoms, 36 k-points): 25 s (bands at 53 k-points) and 45 s (bands at 105 k-points) on 16 vCPUs (AMD EPYC).", "r²SCAN+SOC single point with band energies, 2 runs (20 atoms, 36 k-points): 68 s (bands at 119 k-points) and 93 s (bands at 120 k-points) on 16 vCPUs (Intel Xeon).", "BoltzTraP2, band interpolation and Boltzmann transport, 3 runs (20 atoms, 24 bands): from 57 s to 69 s (both of those: 351 irreducible k-points) on 4 vCPUs (AMD EPYC), summing to 3.1 min.", "BoltzTraP2, band interpolation and search for valleys (20 atoms, 24 bands, 118 irreducible k-points): 2 s on 4 vCPUs (AMD EPYC).", "Together these used 74 vCPU-minutes."]}}